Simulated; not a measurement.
{"subject": "A step of wet etching: the Si–H bond of Si(SiH₃)₃–H, attacked in water by NH₂O⁻, with 3 further water molecules", "context": "The cluster is a free molecule that stands for one site of silicon, with no lattice to hold it. The etchant is met in alkalis with hydroxylamine. Clusters and etchants are crossed systematically, so this needn't be a workable etch, and one step's rate isn't a film's etch rate.", "cluster_smiles": "[SiH3][Si:1]([SiH3])([SiH3])[H:2]", "etchant_smiles": "[O-:3]N", "numbered_atoms": "1 is the centre, 2 leaves it, and 3 or an atom like it attacks. Protons on N, O, S and halogens are free to move, so the names are of the starting forms.", "total_charge": -1, "method": {"search": "A learned potential (OrbMol-v2), with a correction for the solvent that we fitted to DFT, searched at random for the complexes, intermediates and saddles, with protons passing directly or by way of the other molecules. It kept only paths on which the named etchant breaks the named bond, though a water may bind the centre too, and which leave the cluster's other bonds whole. So an attack by another of the molecules, on another bond or on a capping group may be faster. Most of that search ran on a quicker network that we taught to copy the potential, which then refined the lowest. All structures are closed shells, so no path by way of radicals, or of the solid's own electrons and holes, was searched.", "structures_and_vibrations": "B3LYP-D4 in PySCF, in a C-PCM continuum of water with SMD's radii (but at least 2 Å for metals), then converged the lowest candidates, followed each saddle downhill to both its ends by relaxations in short steps, and gave the vibrations, by differences of its forces. Its basis is def2-SVP on H to F, and def2-TZVP on heavier atoms without the main groups' f functions, with diffuse functions on N, chalcogens and halogens. Every structure, vibration and energy here is from DFT or beyond. ", "energies": "Final energies are single points by PySCF, in the def2-TZVPD basis with density fitting, in SMD's continuum of water at 25 °C, with SMD18's radii for Br and I and at least 2 Å for each metal. Elements past Kr have def2's scalar-relativistic core potentials, and there is no other relativity, no spin–orbit coupling and no counterpoise correction. The second continuum is C-PCM, with 1.2 times the van der Waals radii (1.32 Å for H, and at least 2.4 Å for metals) and no surface tensions. The values in a vacuum are on the same structures. There most ions with two or more negative charges don't bind their last electrons, which only the basis holds in. CCSD(T) is a composite estimate of its basis limit in a vacuum, with ωB97M-V's solvation energy added: Hartree–Fock in quadruple zeta, MP2's correlation extrapolated from triple and quadruple zeta (both by PySCF), and Psi4's DLPNO-CCSD(T) less its local MP2 in triple zeta, with its normal cut-offs, but for a tight one on pairs and looser ones on triples. The bases are jun-cc-pV(n+d)Z for H, B to F and Al to Cl, cc-pwCVnZ for the d block, and aug-cc-pwCVnZ less its highest diffuse shell for the heavier p block, with core potentials from Cu on. The d block's outer cores and the heavier p block's d shells are correlated, and other cores are frozen. On 14 small reactions of ours, the local approximation was 0.014 eV (0.6% of their mean size) from canonical CCSD(T) on average, and at most 0.04 eV (3%), and bound every complex a little too weakly.", "charges_and_bond_orders": "Charges, Wiberg's bond orders (both in intrinsic atomic orbitals) and frontier levels are ωB97M-V's in SMD. Atoms are numbered by their lines in that point's own structure, and angles are in degrees.", "free_energies": "A free energy adds to each method's energy the zero-point and thermal terms of a rigid rotor and harmonic oscillator, with Grimme's free-rotor entropy for soft modes, at 1 mol/L. Each state is the lowest arrangement that was found for it, with no symmetry number or entropy of conformers, so values are for one bond. Changes of conformer and of hydrogen bonds, the moves of protons away from an intermediate's centre or within the reactants' and products' complexes, and a metal's uptake of water are all taken to be fast.", "barriers_and_rates": "The barrier is the largest rise in free energy along the path, from the separate reactants, their complex, or any intermediate that is reached before that rise's top. B3LYP-D4, with estimated thermal terms, judges which minima off the path are so reached. But where such a minimum seemed deep enough to raise the barrier, and its way in lay within about 30 kJ/mol of that top, ωB97M-V at 25 °C settles it for all methods. Every method's barrier is along the path that is lowest by ωB97M-V, which needn't be its own lowest. Rates are Eyring's, with no tunnelling or recrossing. The continuum is that of pure water at 25 °C at every temperature, which is a rough stand-in for a hot or concentrated bath, and its own entropy is counted in the energy. Bringing molecules together costs a gas's entropy here, so a barrier from the separate reactants probably grows too fast with temperature, by roughly 15 kJ/mol in 100 K, and these rates give no reliable activation energy."}, "known_errors": "These calculations missed their check against measurements, in every method. On 31 measured rates of molecules in water, ωB97M-V's barriers are 13 kJ/mol (17%) off on average, which is over a hundredfold in rate. It orders 49 of 53 clearly different pairs of molecules' rates rightly, but its differences are about as far off as the measured ones are large. Against 19 etch rates of Si, Ge and their compounds, each taken as one site's barrier, it's 27 kJ/mol (30%) off, and orders only 16 of 21 clear pairs rightly, so it doesn't predict selectivities. Its 22 activation energies are 30 kJ/mol (51%) too low on average. No molecule tested an oxidation, fluoride's attack on Si, or any bond of Si or Ge but Si–O, and nothing tested HfO₂, ZrO₂, a low-k film or any III–V compound but AlN. For Si–Si and Si–H bonds, ωB97M-V's barriers are 4 kJ/mol (5%) off on average against five etch rates of silicon, in baths with no oxidant. In our own tests, three new searches in place of the one, with an earlier and less thorough way of following them up, moved 102 barriers by 4 kJ/mol (6%) on average, 13 of them by over 10, and by at most 26. Converging and vibrating the structures again in a triple-zeta basis on every atom moved 21 smaller cases' barriers by 1.2 kJ/mol (1.4%) on average, and by at most 4. The forces leave out the grid's response. Adding it, on a finer grid, moved 34 structures' free energies by 0.3 kJ/mol on average (0.4% of a typical barrier), and by at most 3.", "separate_reactants": {"about": "The zero of every level is the cluster alone at 1 mol/L, and the etchant together with its waters at 1 mol/L, each in the continuum. The etchant's waters are arranged as in a further search, for forms with fewer hydrogen bonds, whose softer vibrations lower the free energy. ", "cluster": {"centre": "Si2", "centre's_charge": -0.0, "centre's_neighbours": [{"atoms": "Si2–H8", "group": "H, which leaves", "length_ang": 1.491, "bond_order": 0.96, "charge": -0.09}, {"atoms": "Si2–Si1", "group": "SiH₃", "length_ang": 2.346, "bond_order": 1.0, "charge": 0.41, "angle_from_the_leaving_atom": 109}, {"atoms": "Si2–Si3", "group": "SiH₃", "length_ang": 2.346, "bond_order": 1.0, "charge": 0.41, "angle_from_the_leaving_atom": 109}, {"atoms": "Si2–Si4", "group": "SiH₃", "length_ang": 2.346, "bond_order": 1.0, "charge": 0.41, "angle_from_the_leaving_atom": 109}], "highest_filled_eV": -9.767, "lowest_empty_eV": 1.078}, "etchant_with_its_waters": {"molecules": "H₂NO⁻ + 3 H₂O", "highest_filled_eV": -8.154, "imaginary_modes_counted_as_real_per_cm": ["20i"]}}, "mechanism": "associative: the centre takes a new group, and the bond breaks afterwards", "lowest_path_found": [{"point": "the reactants' complex", "molecules": "Si₄H₁₀ + H₂NO⁻ + 3 H₂O", "free_energy_at_25_C_kJ_per_mol": {"ωB97M-V": 32.9, "PBE0-D3(BJ)": 38.0, "r²SCAN-D4": 33.0, "LC-ωPBE-D3(BJ)": 38.8, "CCSD(T)": 40.0, "ωB97M-V in C-PCM": 38.6}, "energy_without_thermal_terms_by_ωB97M-V_kJ_per_mol": -39.7, "centre": "Si2", "centre's_charge": 0.02, "centre's_neighbours": [{"atoms": "Si2–H5", "group": "H, which leaves", "length_ang": 1.5, "bond_order": 0.93, "charge": -0.13}, {"atoms": "Si2–Si1", "group": "SiH₃", "length_ang": 2.346, "bond_order": 1.0, "charge": 0.41, "angle_from_the_leaving_atom": 105}, {"atoms": "Si2–Si3", "group": "SiH₃", "length_ang": 2.333, "bond_order": 1.0, "charge": 0.43, "angle_from_the_leaving_atom": 110}, {"atoms": "Si2–Si4", "group": "SiH₃", "length_ang": 2.335, "bond_order": 1.0, "charge": 0.42, "angle_from_the_leaving_atom": 108}]}, {"point": "saddle 1", "what": "Between the two ends of its descents, Si2–O6 forms.", "unstable_mode_per_cm": "74i", "that_mode_mostly_changes": ["Si2–O6"], "free_energy_at_25_C_kJ_per_mol": {"ωB97M-V": 38.0, "PBE0-D3(BJ)": 41.6, "r²SCAN-D4": 38.8, "LC-ωPBE-D3(BJ)": 45.2, "CCSD(T)": 44.9, "ωB97M-V in C-PCM": 39.9}, "energy_without_thermal_terms_by_ωB97M-V_kJ_per_mol": -33.3, "centre": "Si2", "centre's_charge": 0.15, "centre's_neighbours": [{"atoms": "Si2–H5", "group": "H, which leaves", "length_ang": 1.49, "bond_order": 0.92, "charge": -0.12}, {"atoms": "Si2–Si1", "group": "SiH₃", "length_ang": 2.391, "bond_order": 0.91, "charge": 0.29, "angle_from_the_leaving_atom": 99}, {"atoms": "Si2–Si3", "group": "SiH₃", "length_ang": 2.341, "bond_order": 0.98, "charge": 0.38, "angle_from_the_leaving_atom": 119}, {"atoms": "Si2–Si4", "group": "SiH₃", "length_ang": 2.336, "bond_order": 0.98, "charge": 0.39, "angle_from_the_leaving_atom": 118}, {"atoms": "Si2–O6", "group": "O(N)", "length_ang": 2.357, "bond_order": 0.15, "charge": -0.64, "hydrogen_bonds_accepted": 2, "angle_from_the_leaving_atom": 78}]}, {"point": "intermediate 1", "what": "an adduct", "molecules": "Si₄H₁₂NO⁻ + 3 H₂O", "free_energy_at_25_C_kJ_per_mol": {"ωB97M-V": 18.0, "PBE0-D3(BJ)": 22.7, "r²SCAN-D4": 20.8, "LC-ωPBE-D3(BJ)": 29.6, "CCSD(T)": 25.8, "ωB97M-V in C-PCM": 17.9}, "energy_without_thermal_terms_by_ωB97M-V_kJ_per_mol": -50.5, "centre": "Si2", "centre's_charge": 0.32, "centre's_neighbours": [{"atoms": "Si2–H5", "group": "H, which leaves", "length_ang": 1.502, "bond_order": 0.88, "charge": -0.16}, {"atoms": "Si2–Si1", "group": "SiH₃", "length_ang": 2.496, "bond_order": 0.77, "charge": 0.17, "angle_from_the_leaving_atom": 89}, {"atoms": "Si2–Si3", "group": "SiH₃", "length_ang": 2.35, "bond_order": 0.94, "charge": 0.33, "angle_from_the_leaving_atom": 125}, {"atoms": "Si2–Si4", "group": "SiH₃", "length_ang": 2.347, "bond_order": 0.96, "charge": 0.33, "angle_from_the_leaving_atom": 118}, {"atoms": "Si2–O6", "group": "O(N)", "length_ang": 1.915, "bond_order": 0.35, "charge": -0.62, "hydrogen_bonds_accepted": 2, "angle_from_the_leaving_atom": 88}]}, {"point": "saddle 2", "what": "Between the two ends of its descents, Si2–H5 breaks and H27 moves from O10 to H5.", "unstable_mode_per_cm": "448i", "that_mode_mostly_changes": ["O10–H27"], "free_energy_at_25_C_kJ_per_mol": {"ωB97M-V": 84.2, "PBE0-D3(BJ)": 85.6, "r²SCAN-D4": 76.5, "LC-ωPBE-D3(BJ)": 89.6, "CCSD(T)": 99.5, "ωB97M-V in C-PCM": 85.9}, "energy_without_thermal_terms_by_ωB97M-V_kJ_per_mol": 21.5, "centre": "Si2", "centre's_charge": 0.43, "centre's_neighbours": [{"atoms": "Si2–H5", "group": "H₂, which leaves", "length_ang": 2.222, "bond_order": 0.12, "charge": -0.25}, {"atoms": "Si2–Si1", "group": "SiH₃", "length_ang": 2.348, "bond_order": 0.96, "charge": 0.37, "angle_from_the_leaving_atom": 75}, {"atoms": "Si2–Si3", "group": "SiH₃", "length_ang": 2.351, "bond_order": 0.96, "charge": 0.37, "angle_from_the_leaving_atom": 80}, {"atoms": "Si2–Si4", "group": "SiH₃", "length_ang": 2.35, "bond_order": 0.97, "charge": 0.39, "angle_from_the_leaving_atom": 75}, {"atoms": "Si2–O6", "group": "O(N)", "length_ang": 1.732, "bond_order": 0.61, "charge": -0.66, "hydrogen_bonds_accepted": 0, "angle_from_the_leaving_atom": 176}], "other_changing_bonds": [{"atoms": "H5–H27", "length_ang": 0.916, "bond_order": 0.62}, {"atoms": "O10–H27", "length_ang": 1.413, "bond_order": 0.28}]}, {"point": "the products' complex", "molecules": "Si₄H₁₂NO₂⁻ + H₂ + 2 H₂O", "free_energy_at_25_C_kJ_per_mol": {"ωB97M-V": -27.0, "PBE0-D3(BJ)": -10.5, "r²SCAN-D4": -24.1, "LC-ωPBE-D3(BJ)": -11.0, "CCSD(T)": -18.2, "ωB97M-V in C-PCM": -35.1}, "energy_without_thermal_terms_by_ωB97M-V_kJ_per_mol": -80.9, "centre": "Si2", "centre's_charge": 0.74, "centre's_neighbours": [{"atoms": "Si2–H5", "group": "H₂, which leaves", "length_ang": 4.291, "bond_order": 0, "charge": 0.01}, {"atoms": "Si2–Si1", "group": "SiH₃", "length_ang": 2.487, "bond_order": 0.74, "charge": 0.16}, {"atoms": "Si2–Si3", "group": "SiH₃", "length_ang": 2.352, "bond_order": 0.92, "charge": 0.3}, {"atoms": "Si2–Si4", "group": "SiH₃", "length_ang": 2.367, "bond_order": 0.9, "charge": 0.28}, {"atoms": "Si2–O6", "group": "O(N)", "length_ang": 1.849, "bond_order": 0.45, "charge": -0.67, "hydrogen_bonds_accepted": 1}, {"atoms": "Si2–O9", "group": "OH", "length_ang": 1.724, "bond_order": 0.64, "charge": -0.89, "hydrogen_bonds_accepted": 1}]}], "barrier": {"at_25_C_kJ_per_mol": {"ωB97M-V": 84.2, "PBE0-D3(BJ)": 85.6, "r²SCAN-D4": 76.5, "LC-ωPBE-D3(BJ)": 89.6, "CCSD(T)": 99.5, "ωB97M-V in C-PCM": 85.9}, "range_over_the_methods_kJ_per_mol": 23.0, "that_range_as_percent_of_ωB97M-V's_barrier": 27, "by_ωB97M-V_it_runs": "from the separate reactants to saddle 2", "its_parts_by_ωB97M-V_kJ_per_mol": {"energy_in_a_vacuum": -22.3, "the_continuum": 43.8, "zero_point_energy": 3.7, "thermal_enthalpy": -2.8, "minus_T_times_entropy": 61.8}, "the_same_rise_by_the_structures'_B3LYP-D4_kJ_per_mol": 94.0}, "rates": [{"celsius": 25, "barrier_by_ωB97M-V_kJ_per_mol": 84.2, "log10_of_the_rate_per_second_with_1_mol_per_L_of_etchant": {"ωB97M-V": -2.0, "PBE0-D3(BJ)": -2.2, "r²SCAN-D4": -0.6, "LC-ωPBE-D3(BJ)": -2.9, "CCSD(T)": -4.6, "ωB97M-V in C-PCM": -2.3}, "log10_of_the_dilute_rate_constant_from_the_separate_reactants_by_ωB97M-V_L_per_mol_s": -2.0}, {"celsius": 80, "barrier_by_ωB97M-V_kJ_per_mol": 94.9, "log10_of_the_rate_per_second_with_1_mol_per_L_of_etchant": {"ωB97M-V": -1.2, "PBE0-D3(BJ)": -1.4, "r²SCAN-D4": 0.0, "LC-ωPBE-D3(BJ)": -2.0, "CCSD(T)": -3.4, "ωB97M-V in C-PCM": -1.4}}], "net_reaction": {"about": "That bond's reaction with the neutral reagent, between separate molecules in the continuum with no explicit water, each at 1 mol/L but for water, which is pure. Against eight measured equilibria, ωB97M-V's net reactions are 28 kJ/mol (109%) too favourable for the four in which HF replaces a borate's OH, and 6 (47%) off on average for the rest.", "smiles": "NO + [SiH3][SiH]([SiH3])[SiH3] >> NO[Si]([SiH3])([SiH3])[SiH3] + [H][H]", "free_energy_at_25_C_kJ_per_mol": {"ωB97M-V": -30.7, "PBE0-D3(BJ)": -21.9, "r²SCAN-D4": -34.8, "LC-ωPBE-D3(BJ)": -25.0, "CCSD(T)": -29.8, "ωB97M-V in C-PCM": -35.1}, "energy_without_thermal_terms_by_ωB97M-V_kJ_per_mol": -26.3}, "other_saddles_or_held_points": {"about": "These are the structures' own B3LYP-D4 energies, with no thermal terms, above the reactants' complex. None is on the paths above.", "list": [{"between": ["intermediate 1", "a side reaction's product"], "is_a_saddle": true, "energy_kJ_per_mol": 6.3, "changing_bonds_ang": ["Si–O 2.96", "Si–O 2.38"]}, {"between": ["intermediate 1", "an adduct"], "is_a_saddle": true, "energy_kJ_per_mol": 78.3, "changing_bonds_ang": ["Si–O 2.15", "N–H 1.07", "O–H 1.17", "O–H 1.27"]}, {"between": ["the products' complex", "an adduct"], "is_a_saddle": true, "energy_kJ_per_mol": 86.0, "changing_bonds_ang": ["Si–H 1.87", "H–H 1.02", "N–H 1.29"]}]}, "starts_in_the_search": 8796, "series": ["Si–H, with H or SiH₃ on the centre, in which what changes is the number of SiH₃ groups on the centre", "Si–H, with OH or SiH₃ on the centre, in which what changes is the number of SiH₃ groups on the centre", "Si–H, with F or SiH₃ on the centre, in which what changes is the number of SiH₃ groups on the centre", "Si–H, with SiH₃ or GeH₃ on the centre, in which what changes is the number of GeH₃ groups on the centre", "M–H with three M′H₃ groups, in which what changes is the elements M and M′", "Si–H, with SiH₃ or OSiH₃ on the centre, in which what changes is the number of OSiH₃ groups on the centre", "Si(SiH₃)₃–H with each etchant"], "structures_ang": {"the separate cluster": ["Si -0.854 -2.035 -0.219", "Si -0.554 0.232 0.304", "Si -0.176 1.452 -1.663", "Si 1.281 0.477 1.745", "H 0.366 -2.557 -0.890", "H -1.093 -2.835 1.012", "H -2.010 -2.222 -1.136", "H -1.780 0.748 0.977", "H 1.048 0.942 -2.337", "H 0.017 2.896 -1.365", "H -1.322 1.314 -2.602", "H 1.491 1.907 2.096", "H 1.077 -0.292 3.001", "H 2.510 -0.028 1.078"], "the reactants' complex": ["Si -0.237 0.899 2.720", "Si -0.759 2.040 0.738", "Si 1.167 2.423 -0.522", "Si -2.396 0.916 -0.491", "H -1.335 3.350 1.188", "O 0.382 -0.356 -0.508", "N 0.455 -0.771 -1.874", "O 0.446 -3.484 -1.574", "O 2.721 -1.122 0.356", "O -0.613 -2.329 0.842", "H 0.863 -0.079 2.542", "H -1.423 0.175 3.256", "H 0.193 1.876 3.760", "H 1.016 2.035 -1.947", "H 1.476 3.889 -0.539", "H 2.368 1.772 0.057", "H -2.020 0.757 -1.920", "H -2.710 -0.422 0.072", "H -3.677 1.685 -0.484", "H -0.352 -0.363 -2.359", "H 1.266 -0.301 -2.293", "H 0.044 -3.424 -0.685", "H 0.492 -2.508 -1.824", "H 1.807 -0.805 0.045", "H 2.673 -2.087 0.299", "H -1.577 -2.241 0.834", "H -0.268 -1.524 0.310"], "saddle 1": ["Si 3.276 1.048 -1.696", "Si 1.174 0.398 -0.761", "Si 1.336 1.417 1.341", "Si 1.376 -1.928 -0.699", "H 0.263 0.986 -1.784", "O -0.951 -0.217 0.052", "N -1.868 -0.492 -1.001", "O -4.283 -0.182 0.270", "O -2.287 1.452 1.608", "O -1.438 -1.982 1.945", "H 3.509 2.527 -1.725", "H 4.433 0.480 -0.935", "H 3.464 0.589 -3.109", "H 0.679 2.754 1.348", "H 2.768 1.640 1.692", "H 0.739 0.605 2.433", "H 0.223 -2.612 -1.345", "H 1.445 -2.389 0.716", "H 2.607 -2.435 -1.373", "H -1.702 0.208 -1.736", "H -1.592 -1.386 -1.425", "H -3.470 -0.377 -0.288", "H -3.916 0.459 0.909", "H -1.738 0.856 1.006", "H -2.221 2.334 1.215", "H -0.600 -2.430 2.126", "H -1.223 -1.319 1.217"], "intermediate 1": ["Si 3.241 0.949 -1.485", "Si 0.961 0.359 -0.657", "Si 1.488 1.272 1.443", "Si 1.451 -1.916 -0.963", "H 0.380 1.124 -1.812", "O -0.829 0.056 -0.049", "N -1.786 -0.336 -1.030", "O -4.246 -0.158 0.209", "O -2.422 1.756 1.409", "O -1.171 -1.706 1.982", "H 3.644 2.385 -1.283", "H 4.413 0.185 -0.934", "H 3.366 0.760 -2.972", "H 2.808 0.729 1.875", "H 0.533 1.042 2.566", "H 1.659 2.750 1.328", "H 0.289 -2.846 -0.834", "H 2.449 -2.332 0.064", "H 2.070 -2.192 -2.291", "H -1.682 0.307 -1.826", "H -1.509 -1.261 -1.383", "H -4.314 -0.923 0.799", "H -3.378 -0.287 -0.280", "H -1.740 1.229 0.926", "H -3.239 1.269 1.188", "H -1.400 -1.170 2.755", "H -1.034 -1.045 1.255"], "saddle 2": ["Si 1.071 -1.361 1.187", "Si -0.983 -0.434 0.527", "Si -1.224 1.224 -1.122", "Si -2.573 -2.130 0.184", "H -0.272 -1.553 -1.257", "O -1.582 0.342 1.955", "N -0.743 1.464 2.296", "O 2.743 1.212 -1.307", "O 1.838 2.246 1.150", "O 1.417 -0.651 -2.583", "H 0.971 -2.844 1.099", "H 2.246 -0.941 0.390", "H 1.348 -1.026 2.614", "H -1.862 0.659 -2.341", "H 0.024 1.911 -1.532", "H -2.146 2.267 -0.584", "H -3.649 -2.095 1.216", "H -1.945 -3.477 0.242", "H -3.229 -1.984 -1.143", "H -0.479 1.313 3.275", "H -1.367 2.277 2.296", "H 2.783 1.953 -1.928", "H 2.231 0.482 -1.802", "H 0.947 1.925 1.416", "H 2.045 1.837 0.279", "H 1.992 -1.413 -2.751", "H 0.397 -1.204 -1.776"], "the products' complex": ["Si 2.225 -1.272 -1.040", "Si 0.468 0.089 0.077", "Si 1.807 0.395 1.986", "Si -0.901 -1.836 0.226", "H -0.805 -1.360 3.910", "O -0.986 1.083 0.643", "N -0.830 2.511 0.514", "O -2.953 0.674 -1.299", "O 0.696 1.202 -1.220", "O -0.932 0.451 -3.307", "H 1.862 -1.690 -2.438", "H 2.623 -2.561 -0.380", "H 3.531 -0.550 -1.221", "H 3.091 1.085 1.654", "H 1.198 1.181 3.101", "H 2.190 -0.930 2.556", "H -0.119 -2.906 0.914", "H -2.218 -1.758 0.926", "H -1.194 -2.367 -1.140", "H -0.523 2.854 1.431", "H -1.778 2.877 0.387", "H -2.366 0.577 -2.079", "H -2.319 0.786 -0.554", "H -0.266 0.705 -2.622", "H 0.246 2.041 -0.955", "H -1.007 -0.803 3.433", "H -0.739 -0.479 -3.504"]}, "run_times": ["search by a learned potential (OrbMol-v2) plus a model of solvation (27 atoms): 720 s on 32 vCPUs (AMD EPYC).", "convergence of saddles, with the descents to their ends, by B3LYP-D4 in C-PCM water, in PySCF, 4 runs (27 atoms): 465 to 805 s each on 8 vCPUs (AMD EPYC, Intel Xeon).", "relaxation of the lowest candidates by B3LYP-D4 in C-PCM water, in PySCF, 4 runs (17 to 27 atoms): 169 to 494 s each on 8 vCPUs (AMD EPYC).", "vibrations by B3LYP-D4 in C-PCM water, in PySCF, 7 runs (14 to 27 atoms): 98 to 887 s each on 16 vCPUs (AMD EPYC, Intel Xeon).", "def2-TZVPD single points in PySCF, in four functionals in SMD water, and in ωB97M-V also in C-PCM and a vacuum, 12 runs (2 to 27 atoms): 5 to 822 s each on 4 vCPUs (AMD EPYC, Intel Xeon).", "search by a learned potential (OrbMol-v2) plus a model of solvation, 3 runs (13 to 17 atoms): 27 to 217 s each on 16 vCPUs (AMD EPYC).", "relaxation of the lowest candidates by B3LYP-D4 in C-PCM water, in PySCF, 4 runs (2 to 14 atoms): 12 to 147 s each on 4 vCPUs (AMD EPYC).", "vibrations by B3LYP-D4 in C-PCM water, in PySCF, 3 runs (2 to 13 atoms): 4 to 181 s each on 4 vCPUs (AMD EPYC).", "search by a learned potential (OrbMol-v2) plus a model of solvation, 2 runs (2 to 5 atoms): 13 to 72 s each on 4 vCPUs (AMD EPYC)."]}